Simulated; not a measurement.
{"step": "SiH2I2* → SiH2I* + I*", "covered_by": "O*, 15 in the cell, or 12.1 a nm²", "face": "tetragonal MoSi₂(112)", "about": "Part of a network of reactions for the thermal atomic layer deposition of MoSi2 on itself. The slab was cut from the crystal at rev-vdW-DF2's lattice (a = 3.215, c = 7.867 Å), and is 8.3 Å thick, with its lowest 57% of atoms held and Si outermost. In rev-vdW-DF2 it had the lowest surface energy of 19 endings of 9 low-index faces that aren't polar, each in its smallest cell, at chemical potentials midway between those of the film's equilibria with its two neighbouring solids. In rev-vdW-DF2's tests of this slab with Cl, CO and an adatom, a finer k-mesh than the energies' moved an energy of adsorption by up to 0.02 eV (1.8%), a wider cell (where the site was the same) by 0.03 eV (2.3%), and more held layers by 0.09 eV (7.4%), where the percentages are of those energies' mean size. Its outer atoms shift off their symmetric places, in patterns that lie within 0.02 eV a cell of one another. The film is taken to be this form of the crystal, though it may grow in another, or be amorphous.", "method": "Plane-wave PAW DFT in our DFT code. rev-vdW-DF2 made the structures and vibrations, from starts that learned potentials proposed, and r²SCAN+rVV10, optB88-vdW and RPBE are single points on those structures. optB88-vdW is close kin to rev-vdW-DF2, so their agreement shows little. RPBE has no dispersion, so it binds large fragments too weakly, to the slab and to each other. A star marks what is adsorbed. Energies are electronic, with no zero-point energy unless they say so. PET-MAD ran with D3 dispersion. The slab is Mo24Si60, with its lowest 48 atoms held, in a cell of 1.24 nm² by 27.5 Å, with a dipole correction. Its k-mesh is 2×2 shifted for structures and 3×3 for energies, which are extrapolated from a Gaussian smearing of 0.2 eV. Each energy had a search for lower electronic states. rev-vdW-DF2's also tested for a magnet, and the other methods have spin only where it found one. In a bond or a structure the slab's atoms are marked (s) and the layer's (l), and z is from the slab's highest atom under the layer alone. Atoms count as bonded within 1.22 times the sum of their covalent radii plus 0.1 Å, and hollows of different stacking aren't told apart. Wavenumbers are with the slab held still, so by the reduced mass the stretch of a bond to one of its atoms is too low, by up to about half where that atom is much the lighter. The layer is held still too, so the stretch of a heavy atom's bond to one of its light atoms can be several times too low. The layer's copies are spectators, and whatever the equation names is added to them. Every structure has that same count, which stay whole on the slab but are arranged anew, and its energy is taken against the layer alone, as its own search arranged it, which needn't be the lowest way. What is added can squeeze the spectators into the rest of a small cell, which can cost more than on a wide face at this coverage. Only a metal atom that is added, bare or in a complex, may bond to spectators, and not if one of its ligands is their like. Any other bond to one counts as another species, and so as another step. Whether such a layer would form, or last at a process's temperature, isn't tested here. Each reactant and product is at its lowest found, in a cell of its own with the whole layer. But SiH2I2* was sought by landing the free molecule, so a lower form may lie behind a barrier. A path may pass through such a form, and the values still count from the given one.", "the_layer_alone_in_rev-vdW-DF2": {"copies_by_their_bonds": {"O to 2 Si": 9, "O to 1 Mo and 2 Si": 6}, "it_rebuilds_the_face": "It moves atoms of the slab by up to about 1.5 Å."}, "search": "The learned potential PET-MAD began 18 scans and 40 guesses with the bonds half made, tried tops in 96 further arrangements of the spectators, and refined the lowest. DFT tried 2 of its lowest paths, and a lower one may exist. Moves between sites, of the spectators too, are taken to be faster than the step.", "known_errors": ["Against 15 barriers of small molecules on Ru, Rh, Ir and NiAl, derived from measurements (three are those of functionals that match molecular beams, one of them RPBE), the mean absolute error was 0.41 eV (46% of the mean size) in rev-vdW-DF2, 0.50 (55%) in r²SCAN+rVV10, 0.35 (39%) in optB88-vdW and 0.16 (18%) in RPBE. On average rev-vdW-DF2 put the 7 from the gas 0.56 eV (77%) too low, the 5 splittings on the surface 0.29 eV (31%) too low and the 3 recombinations 0.28 eV (22%) too high. In rev-vdW-DF2, 29 differences between them of over 0.2 eV (0.87 on average) were 58% off, and 86% had the right sign. So rev-vdW-DF2 missed our pass mark (0.2 eV and 25%, with differences under 50% off and 85% right in sign). RPBE met it. Trends between faces are barely tested. No measured case had a halogen, a precursor or a large ligand, or was on Mo or a silicide.", "That check is of clean faces. Among spectators only two values were checked, water's binding among O on Ru and CO's barrier to burning among O on Rh (with 0.44 of a layer, against the measured 0.5), and the mean absolute error was 0.18 eV (20% of the mean size) in rev-vdW-DF2, 0.33 (37%) in r²SCAN+rVV10, 0.18 (21%) in optB88-vdW and 0.27 (30%) in RPBE. These are too few for a pass.", "A lower arrangement may exist. A fragment that is no step's reactant has seldom had such a start.", "Of 161 random states and tops on covered faces, a search twice as long from another seed found one lower by over 0.1 eV for 29 (18%), by 1.12 eV at most, and only a higher one for 25. It found one for 1 of the 2 that had none.", "In 14 random cases with no spin in the narrower cells, VASP's r²SCAN+rVV10 gave the saddles' heights over their two ends within 0.008 eV of this program's on average (1.0% of their mean size), and 0.04 eV at worst."], "outcome": "The top is a saddle that was converged on DFT's forces, with a negative curvature along its mode. DFT relaxations from its two sides gave the structures before and after it. Those could stop at 0.05 eV/Å, so either may be a shelf and no true minimum.", "top_above_the_reactants_eV": {"covered": {"rev-vdW-DF2": 3.54, "r²SCAN+rVV10": 3.4, "optB88-vdW": 4.03, "RPBE": 3.63, "range": "0.63 eV, 17% of their mean size (0.63 eV without RPBE)"}, "clean": {"rev-vdW-DF2": 0.18, "r²SCAN+rVV10": 0.22, "optB88-vdW": 0.23, "RPBE": 0.19}}, "top_above_the_free_molecule_eV": {"covered": {"rev-vdW-DF2": 2.82, "r²SCAN+rVV10": 2.65, "optB88-vdW": 3.14, "RPBE": 3.85, "range": "1.20 eV, 39% of their mean size (0.49 eV without RPBE)", "signs": "agree"}, "clean": {"rev-vdW-DF2": -0.46, "r²SCAN+rVV10": -0.43, "optB88-vdW": -0.48, "RPBE": 0.36}}, "top_above_the_products_eV": {"covered": {"rev-vdW-DF2": 3.78, "r²SCAN+rVV10": 3.56, "optB88-vdW": 4.36, "RPBE": 3.6, "range": "0.80 eV, 21% of their mean size (0.80 eV without RPBE)"}, "clean": {"rev-vdW-DF2": 1.51, "r²SCAN+rVV10": 1.69, "optB88-vdW": 1.58, "RPBE": 1.55}}, "reaction_energy_eV": {"covered": {"rev-vdW-DF2": -0.23, "r²SCAN+rVV10": -0.16, "optB88-vdW": -0.33, "RPBE": 0.02, "range": "0.35 eV, 189% of their mean size (0.17 eV without RPBE)", "signs": "too near zero to tell"}, "clean": {"rev-vdW-DF2": -1.33, "r²SCAN+rVV10": -1.47, "optB88-vdW": -1.35, "RPBE": -1.36}}, "rise_of_the_top_from_the_clean_face_eV": {"rev-vdW-DF2": 3.27, "r²SCAN+rVV10": 3.08, "optB88-vdW": 3.62, "RPBE": 3.49, "range": "0.54 eV, 16% of their mean size (0.54 eV without RPBE)", "signs": "agree"}, "rates": {"about": "By transition-state theory, at kT/h over the highest in free energy of the top and the two sides, with no tunnelling, diffusion or count of equivalent paths. Where two fragments meet, a constant is per site, and is to be multiplied by both coverages. The adsorbate's atoms vibrate harmonically on a rigid slab, with imaginary modes and those under 50 cm⁻¹ raised to that, which understates the entropy of what is loosely bound. They leave out the layer's own vibrations and the entropy of its arrangements.", "°C": [200, 300, 400], "forward": {"rev-vdW-DF2_zero_point_change_to_the_top_eV": -0.04, "rev-vdW-DF2_prefactor_over_the_top_at_300_°C_per_s": "3.1e+12", "log10_rate_constant_per_s": {"rev-vdW-DF2": [-24.8, -18.3, -13.7], "r²SCAN+rVV10": [-23.3, -17.0, -12.6], "optB88-vdW": [-30.0, -22.6, -17.3], "RPBE": [-25.7, -19.0, -14.3], "range": [6.7, 5.6, 4.7], "range_without_RPBE": [6.7, 5.6, 4.7]}}, "backward": {"rev-vdW-DF2_zero_point_change_to_the_top_eV": -0.03, "rev-vdW-DF2_prefactor_over_the_top_at_300_°C_per_s": "7.4e+12", "log10_rate_constant_per_s": {"rev-vdW-DF2": [-27.1, -20.1, -15.1], "r²SCAN+rVV10": [-24.8, -18.2, -13.5], "optB88-vdW": [-33.3, -25.2, -19.5], "RPBE": [-25.2, -18.5, -13.8], "range": [8.5, 7.0, 6.0], "range_without_RPBE": [8.5, 7.0, 6.0]}}, "from_the_gas": {"about": "Of an ideal gas that is trapped at every collision, and then either leaves or takes this step, on 15 sites a nm². It assumes a free way to where the path begins, which may be a ready hole in the layer, so the real chance may be orders of magnitude lower.", "collisions_per_site_and_s_at_10_Pa": [4800.0, 4400.0, 4000.0], "log10_chance_per_collision_if_the_way_in_is_free": {"rev-vdW-DF2": [-34.8, -29.4, -25.6], "r²SCAN+rVV10": [-33.1, -28.0, -24.4], "optB88-vdW": [-38.3, -32.3, -28.0], "RPBE": [-45.8, -38.5, -33.3], "range": [12.7, 10.5, 8.9], "range_without_RPBE": [5.2, 4.3, 3.6]}}}, "in_rev-vdW-DF2": {"apart": {"SiH2I2*": "I to 1 Si", "I*": "I to 1 Si", "SiH2I*": "Si to 1 Si; I to 1 Si"}, "along_the_path": {"before": {"eV_against_the_top_on_the_structures_mesh": -0.84, "parting_Si2–I5_Å": 2.5, "bonded": "I to 1 Si"}, "top": {"eV_against_the_top_on_the_structures_mesh": 0.0, "parting_Si2–I5_Å": 2.67, "bonded": "Si to 1 Si; I to 1 Si"}, "after": {"eV_against_the_top_on_the_structures_mesh": -1.13, "parting_Si2–I5_Å": 3.78, "bonded": "Si to 1 Si; I to 1 Si"}}, "at_the_top": {"bonds_to_the_slab_Å": {"Si2–Si(s)": [2.71], "I5–Si(s)": [2.7]}, "own_bonds_Å": {"I1–Si2": 2.53, "Si2–H3": 1.49, "Si2–H4": 1.49, "Si2–I5": 2.67}, "bader_charge_e": 0.07, "bader_charges_e": {"I1": -0.45, "Si2": 1.93, "H3": -0.58, "H4": -0.58, "I5": -0.26}, "work_function_eV": {"the_layer_alone": 5.82, "with_it": 5.49}, "wavenumbers_cm-1": "99i 14 25 35 68 94 114 138 251 338 642 729 742 2123 2185", "to_the_nearest_spectators_Å": ["H3–O(l) 2.96", "Si2–O(l) 3.25", "I5–O(l) 3.36"], "structure_Å": "I1 0.00 0.00 4.83; Si2 -0.09 -1.03 2.52; H3 1.23 -0.58 2.02; H4 -0.34 -2.45 2.91; I5 -2.37 0.30 2.08; Si(s) -0.32 -2.23 0.10; Si(s) -3.09 0.53 -0.50; O(l) 3.62 -0.41 0.29; O(l) 0.17 -3.71 0.69; O(l) -4.80 0.54 -0.23"}}, "notes": ["SiH2I2* is bound differently on the clean face (no bond to the slab), so the two faces' values are of unlike states.", "In RPBE the reactant lies above the free molecule at this structure, so barriers and rates from that state mean little there."], "notes_on_the_results": {"doubts": ["SiH2I2*, with the layer, moves an atom of the slab by about 1.45 Å, so it doesn't simply lie on the face as that was cut.", "I*, with the layer, moves an atom of the slab by about 1.47 Å, so it doesn't simply lie on the face as that was cut.", "SiH2I*, with the layer, moves an atom of the slab by about 1.45 Å, so it doesn't simply lie on the face as that was cut.", "The top, with the layer, moves an atom of the slab by about 1.57 Å, so it doesn't simply lie on the face as that was cut."]}, "run_times": ["a search for a fragment's layers with the learned potential PET-MAD (105 atoms): 2,355 s on 16 vCPUs (AMD EPYC).", "anneals by molecular dynamics, and relaxations with a learned potential, and not DFT (99 atoms): 109 s on one shared H100.", "relaxations with a learned potential, and not DFT (99 atoms): 1 s on one shared H100.", "rev-vdW-DF2 relaxation of a slab in our DFT code, 5 runs (99 atoms): 56 to 125 s each on 16 vCPUs (AMD EPYC).", "rev-vdW-DF2 single point on a slab in our DFT code, with a search for lower electronic states, 4 runs (99 to 104 atoms): 34 to 656 s each on 16 vCPUs (AMD EPYC, Intel Xeon).", "a search for a fragment's poses with the learned potential PET-MAD (89 atoms): 543 s on 16 vCPUs (AMD EPYC).", "a search for a step's saddles with the learned potential PET-MAD, 2 runs (89 to 104 atoms): 1,370 to 2,633 s each on 16 vCPUs (AMD EPYC, Intel Xeon).", "a search for a fragment's poses among spectators with the learned potential PET-MAD (104 atoms): 652 s on 16 vCPUs (Intel Xeon).", "rev-vdW-DF2 search for a saddle and its ends in our DFT code, with the learned potential PET-MAD choosing the steps (104 atoms): 881 s on 16 vCPUs (AMD EPYC).", "r²SCAN+rVV10 single point on a slab in our DFT code, with a search for lower electronic states, 2 runs (99 to 104 atoms): 184 to 263 s each on 16 vCPUs (AMD EPYC).", "optB88-vdW single point on a slab in our DFT code, with a search for lower electronic states, 2 runs (99 to 104 atoms): 65 to 73 s each on 16 vCPUs (AMD EPYC).", "RPBE single point on a slab in our DFT code, with a search for lower electronic states, 2 runs (99 to 104 atoms): 50 to 59 s each on 16 vCPUs (AMD EPYC).", "rev-vdW-DF2 force constants of an adsorbate by finite differences in our DFT code (104 atoms): 803 s on 16 vCPUs (Intel Xeon)."]}